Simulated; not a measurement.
{"formula": "ScCo2", "space_group": "Fd-3m", "property": "relaxed structure and ground state", "method": {"name": "optB88-vdW", "program": "VASP 6.6.1", "in_general": "The crystal is relaxed with density functional theory in VASP, a plane-wave PAW code, using optB88-vdW, a nonlocal van der Waals functional, with spin. DFT starts from a learned potential's guess (PET-MAD or PET-OMat) where that lies near the starting structure, and from the starting structure too where the guess goes far. A few collinear magnetic orders are tried wherever a moment survives, and the relaxation keeps the starting symmetry unless such an order lowers it. All this is at 0 K, for perfectly ordered crystals, without zero-point energy, spin–orbit coupling or a Hubbard U. VASP gives the energies, forces and stresses, and our own optimiser moves the atoms and the cell, with the stress corrected for the finite cutoff.", "caveats": ["This functional's exchange is a GGA's, which makes a magnetic insulator's gap far too narrow, or closes it. In our test rev-vdW-DF2 gave NiCl₂ 1.0 eV, where HSE06 gave 4.2."]}, "notes": ["This functional's exchange is a GGA's, which makes a magnetic insulator's gap far too narrow, or closes it. In our test rev-vdW-DF2 gave NiCl₂ 1.0 eV, where HSE06 gave 4.2."], "caution": "Some of these results are doubtful; see the notes after them.", "structure": {"origin_choice": 2, "cell": {"a": 6.851}, "sites": [["Sc", "8a", 0.125, 0.125, 0.125], ["Co", "16d", 0.5, 0.5, 0.5]], "relaxed_in": "optB88-vdW", "starting_structure": "a measured one from the Crystallography Open Database", "before_relaxation": {"space_group": "Fd-3m", "origin_choice": 2, "cell": {"a": 6.89}, "sites": [["Sc", "8a", 0.125, 0.125, 0.125], ["Co", "16d", 0.5, 0.5, 0.5]]}}, "values": {"volume_Å3_per_atom": 13.4, "density_g_per_cm3": 6.73, "formation_energy_eV_per_atom": -0.402, "band_gap_eV": 0.0, "magnetic_order": "ferromagnetic", "net_spin_moment_μB_per_formula_unit": 1.6, "largest_atomic_spin_moment_μB": 0.99}, "measured": ["Measured at an unlisted temperature: a = 6.890 Å (Voprosy Teorii i Primeneniya Redkozem Metal., Akad. Nauk SSSR 1983, 153, 1964; COD 1524430). The relaxed volume is 1.7% smaller."], "notes_on_the_results": {"notes": ["Relaxed ScCo₂: space group Fd-3m, 6 atoms in the primitive cell, 13.40 Å³ per atom, 6.73 g/cm³", "Neighbours: Sc has 12 Co at 2.84 Å and 4 Sc at 2.97 Å. Co has 6 Co at 2.42 Å and 6 Sc at 2.84 Å [icosahedron].", "Formation energy: −0.402 eV per atom, from hcp Sc (space group P6_3/mmc) and ferromagnetic hcp Co (space group P6_3/mmc).", "Magnetism: undecided, since the lowest states are too close to rank with confidence. One has no moments, and the results here are for another, which is ferromagnetic, with a net moment of 1.60 μB per formula unit (μ₀M = 0.464 T). The moments within atomic spheres, whose radii are about 0.4 of each atom's shortest bond and so grow with it, are Sc −0.20, Co 0.99 μB. DFT often gives a metal weak moments that the real one lacks, so these may not be real.", "This is the lowest state found from seven collinear starts. On the structure relaxed from parallel spins, rougher runs with fewer k-points give the states these energies in meV per Co, by the share of Co–Co pairs that are opposed: parallel, 0; half at 4.20 Å (0.6 μB on only 3/4 of the Co), +6.6; half at 4.20 Å (0.5 μB on only 3/4 of the Co), +6.9; no moments, +7.9. With each relaxed and with the full k-points, the best other state lies 3.6 meV per Co higher.", "Band gap (optB88-vdW): none, so it is a metal. The density of states at the Fermi level, averaged over about 0.1 eV, is 1.01 per eV per atom. Its spin polarisation is 24%, in favour of the minority spin."]}, "run_times": {"this_calculation": ["VASP, optB88-vdW single point, 13 runs: from 46 s (6 atoms, 4×4×4 k-mesh, spin-polarised, light settings) to 25 min (12 atoms, 256 k-points, spin-polarised, light settings) on 16 vCPUs (AMD EPYC), summing to 62 min.", "The learned potential PET-OMat, finite-difference Hessian to precondition DFT's relaxation, 5 runs: from 8 s (6 atoms) to 13 s (12 atoms) on 4 vCPUs (AMD EPYC), summing to 50 s.", "VASP, optB88-vdW relaxation, 5 runs: from 2.2 min (6 atoms, 6×6×6 k-mesh, 3 steps) to 85 min (12 atoms, 256 k-points, spin-polarised, 13 steps) on 16 vCPUs (AMD EPYC), summing to 2.2 h.", "VASP, optB88-vdW single point with band energies (6 atoms, 8×8×8 k-mesh, bands at 68 k-points, spin-polarised): 2.6 min on 16 vCPUs (AMD EPYC).", "Together these used 53 vCPU-hours."]}}